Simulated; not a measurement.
{"formula": "TlCaMnBr5", "space_group": "C2/c", "property": "effective masses", "method": {"name": "r²SCAN+U+rVV10 without spin–orbit coupling or phonons, as the bare bands' conductivity masses, averaged over each edge's carriers at 300 K", "program": "The DFT code and BoltzTraP2 26.3.1"}, "notes": ["A carrier's mass is the harmonic mean over directions.", "The distance to the next band is the least at one k-point, among the states within 0.1 eV of the edge.", "Spin–orbit coupling on its heavy atoms can change the masses markedly.", "The moments are held in their order, which a real crystal may have lost at 300 K. Another order, even of nearly the same energy, can halve or double a heavy mass.", "These masses can depend strongly on the U, and with the same U two codes differed by a quarter in one of our tests. Real carriers in such a crystal may hop as small polarons, which are left out.", "Coordinates of k are in the reciprocal axes of the conventional cell.", "The remaining notes are on the crystal's structure and ground state.", "In our tests on five chlorides and bromides, the gap in r²SCAN with a U was up to 1.5 eV too narrow.", "With spin–orbit coupling a gap in r²SCAN+U+rVV10 is usually too narrow, so it needn't be nearer the real one than the gap without.", "r²SCAN+U+rVV10 can choose the wrong magnetic order, or give one to a crystal that really has none."], "caution": "Some of these results are doubtful; see the notes after them.", "structure": {"cell": {"a": 9.25, "b": 12.476, "c": 10.085, "beta": 111.96}, "sites": [["Tl", "4e", 0, 0.3495, 0.25], ["Ca", "4a", 0, 0, 0], ["Mn", "4e", 0, 0.68, 0.25], ["Br", "4e", 0, 0.0936, 0.25], ["Br", "8f", 0.1282, 0.2079, 0.6187], ["Br", "8f", 0.1804, 0.4324, 0.9531]], "relaxed_in": "r²SCAN+U+rVV10 (U = 1.7 eV on Mn)", "starting_structure": "a calculated one from the Alexandria database"}, "values": {"electron_mass_mₑ": 1.5, "electron_masses_by_direction_mₑ": {"at 9° from [101]": 0.91, "at 14° from [10−1]": 1.5, "along b": 4.1}, "electron_density_of_states_mass_mₑ": 2.5, "effective_density_of_conduction_states_at_300_K_per_cm3": 1e+20, "conduction_bottom_at": "near k = (0.25, 0, −0.29)", "distance_to_the_next_conduction_band_of_its_spin_eV": 0.14, "hole_mass_mₑ": 5.0, "hole_masses_by_direction_mₑ": {"at 8° from the normal to the bc plane": 2.6, "along b": 6.6, "at 8° from c": 18}, "hole_density_of_states_mass_mₑ": 6.3, "effective_density_of_valence_states_at_300_K_per_cm3": 4e+20, "valence_top_at": "near k = (0.51, 0, 0.22)", "distance_to_the_next_valence_band_of_its_spin_eV": 0.09}, "ground_state": {"method": "r²SCAN+U+rVV10", "program": "dft", "energy_above_hull_meV_per_atom": 64, "magnetic_order": "antiferromagnetic", "kind_of_order_is_decided_in_this_method": false}, "notes_on_the_results": {"notes": ["The remaining notes are on the crystal's structure and ground state.", "The magnetic order is undecided, since the lowest states are too close to rank with confidence.", "The gap depends on the order: in r²SCAN+U+rVV10 and on the same k-points, another state, with a net moment of 5.0 μB per formula unit, has a gap that is 0.08 eV narrower."], "on_the_method": {"known_error": "We have no test on magnets or on bands as narrow as its holes', whose masses depend strongly on the functional and the U, and whose real carriers often hop as small polarons."}}, "run_times": {"this_property": ["r²SCAN+U+rVV10 single point with band energies, 6 runs (16 atoms, 84 k-points, spin-polarised): from 58 s (bands at 2 k-points) to 5.8 min (bands at 266 k-points) on 16 vCPUs, summing to 18 min.", "BoltzTraP2, band interpolation and Boltzmann transport (16 atoms, 22 bands, 487 irreducible k-points): 8 s on 4 vCPUs (Intel Xeon).", "Together these used 4.8 vCPU-hours."]}}